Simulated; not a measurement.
{"formula": "LaPtCrO6", "space_group": "P-31c", "property": "band gap and magnetic moments under pressure", "method": {"name": "r²SCAN, from cells of slightly less and more volume with the shape and atoms relaxed, at 0 K", "program": "dft", "known_error": "In our tests of r²SCAN on nine mostly stiff crystals without moments, the gap's dE/d ln V was on average 1.0 eV from the measured one and its dE/dP 7 meV per GPa, though a soft crystal's error per GPa can be many times that, and those tests say nothing of a magnet's slopes."}, "notes": ["The remaining notes are on the crystal's structure and ground state.", "The ground state's two gaps alone don't show whether spin–orbit coupling has inverted the bands.", "With spin–orbit coupling a gap in r²SCAN is usually too narrow, unless the bands are inverted, so it needn't be nearer the real one than the gap without.", "r²SCAN can choose the wrong magnetic order, or give one to a crystal that really has none."], "caution": "Some of these results are doubtful; see the notes after them.", "values": {"gap_slope_with_pressure_meV_per_GPa": 6.1, "gap_slope_with_log_volume_eV": -0.87, "least_direct_gap_slope_with_log_volume_eV": -1.15, "log_moment_slope_with_log_volume": 1.38, "hydrostatic_bulk_modulus_GPa": 144}, "structure": {"cell": {"a": 5.136, "c": 10.213}, "sites": [["La", "2b", 0, 0, 0], ["Pt", "2c", "1/3", "2/3", 0.25], ["Cr", "2d", "2/3", "1/3", 0.25], ["O", "12i", 0.0152, 0.3847, 0.6461]], "relaxed_in": "r²SCAN", "starting_structure": "a calculated one from the Open Quantum Materials Database"}, "ground_state": {"method": "r²SCAN", "program": "dft", "energy_above_hull_meV_per_atom": 104, "band_gap_eV": 0.35, "band_gap_with_spin_orbit_eV": 0.13, "magnetic_order": "antiferromagnetic", "kind_of_order_is_decided_in_this_method": false}, "notes_on_the_results": {"notes": ["With 1% less and more volume (steps of 0.01 in ln V), and the shape and atoms relaxed, in the same magnetic order, the pressure changes by +1.47 and −1.42 GPa, which is a bulk modulus of 144 GPa. Each 1% of volume changes a by 0.20% and c by 0.61%.", "The r²SCAN gap changes by +8 meV when squeezed and by −9 meV when stretched, so dE/d ln V is −0.87 eV and dE/dP is 6.1 meV per GPa.", "The least direct gap changes by +11 meV when squeezed and by −12 meV when stretched, so its dE/d ln V is −1.15 eV and its dE/dP is 8.0 meV per GPa.", "The integral of the spin density's size, which is 0.24 μB per atom, changes by −1.34% when squeezed and by +1.42% when stretched, so d ln m/d ln V is 1.38.", "A slope of under 1 eV in the volume is within the method's error, so even its sign is unsure.", "Spin–orbit coupling more than halves the gap in r²SCAN, so these values, which leave it out, may be far off.", "The remaining notes are on the crystal's structure and ground state.", "The magnetic order is undecided, since the lowest states are too close to rank with confidence.", "The gap depends on the order: in r²SCAN and on the same k-points, another state, with a net moment of 1.0 μB per formula unit, has a gap that is 0.22 eV narrower.", "Without a U, the gap in r²SCAN of a compound with moments on an open d shell can be several times too narrow."]}, "run_times": {"this_property": ["r²SCAN relaxation in a fixed cell, 5 runs (18 atoms, 256 k-points, spin-polarised): from 27 s (2 steps) to 40 s (4 steps) on 16 vCPUs (AMD EPYC), summing to 2.7 min.", "r²SCAN single point with band energies, 3 runs (18 atoms, 256 k-points, bands at 30 k-points, spin-polarised): 22 to 26 s each on 16 vCPUs, summing to 72 s.", "Together these used 63 vCPU-minutes."]}}